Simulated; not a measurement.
{"formula": "PtAu2Sn4", "space_group": "C2/m", "property": "electric field gradients and quadrupole couplings", "method": {"name": "r²SCAN", "program": "dft", "known_error": "These runs use's own PAW data, which differ from the ground state's."}, "notes": ["The gradients are for atoms at rest. Vzz is the tensor's principal value of largest size. A coupling is the size of eQVzz/h, for the isotope's tabulated quadrupole moment Q (Stone, IAEA, INDC(NDS)-0833, 2021). A site's number counts its element's sites in the structure's order.", "Spin–orbit coupling is left out, which can move the gradients at and beside Pt, Au and Sn. In our tests it moved some heavy elements' by next to nothing, and Bi's in Bi₂Se₃ by over half.", "We haven't compared a gradient at Pt with measurement, so the known error doesn't cover it."], "caution": "Some of these results are doubtful; see the notes after them.", "structure": {"cell": {"a": 12.905, "b": 4.222, "c": 6.872, "beta": 120.25}, "sites": [["Pt", "2a", 0, 0, 0], ["Au", "4i", 0.2625, 0, 0.2793], ["Sn", "4i", 0.1034, 0, 0.4567], ["Sn", "4i", 0.3764, 0, 0.0316]], "relaxed_in": "r²SCAN", "starting_structure": "a calculated one from the Alexandria database"}, "values": {"sites": {"Pt": {"Vzz_1e21_V_per_m2": -3.25, "asymmetry": 0.09}, "Au": {"Vzz_1e21_V_per_m2": -11.3, "asymmetry": 0.31, "Vzz_axis": "towards a neighbouring Pt", "isotope": "197Au", "quadrupole_coupling_size_MHz": 149, "highest_NQR_line_MHz": 75.9}, "Sn1": {"Vzz_1e21_V_per_m2": 8.9, "asymmetry": 0.99}, "Sn2": {"Vzz_1e21_V_per_m2": 19.6, "asymmetry": 0.24}}}, "ground_state": {"method": "r²SCAN", "program": "dft", "energy_above_hull_meV_per_atom": 7, "magnetic_order": "none"}, "notes_on_the_results": {"notes": ["By Löwdin's projections in the DFT code, Au's d orbitals hold 9.59 electrons, and dxy + dx²−y² − (dxz + dyz)/2 − dz² is 0.00, with z along the axis of Vzz. These counts move charge from anions to cations, so they compare only between sites with like neighbours, and to about 0.03 electron. A positive imbalance makes Vzz more positive, but uneven p orbitals, which aren't counted, often outweigh it.", "The gradient at Pt is what is left of large parts that cancel.", "The gradient at Au is less sure than the known error says. Those of linear gold(I) were 11 to 38% too small, and those of square-planar gold(III) up to 1.9 mm/s off, most of all where the measured one is near zero.", "At Pt, Sn1 and Sn2, a coarser mesh of k-points may change the gradient by up to a quarter, or by 0.04 × 10²¹ V/m² where it is small.", "Where the asymmetry is near 1, Vzz's sign and axis say little."]}, "run_times": {"this_property": ["r²SCAN single point with electric field gradients (7 atoms, 2,560 k-points): 62 s on 16 vCPUs (Intel Xeon).", "r²SCAN single point with electric field gradients on a coarser k-mesh as a check (7 atoms, 1,250 k-points): 68 s on 4 vCPUs (Intel Xeon).", "r²SCAN single point (7 atoms, 560 k-points): 15 s on 16 vCPUs (AMD EPYC).", "Together these used 25 vCPU-minutes."]}}